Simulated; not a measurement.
{"formula": "AuICl6", "space_group": "P-1", "property": "relaxed structure and formation energy", "method": {"name": "r²SCAN+rVV10", "program": "dft", "known_error": "On crystals of molecules or chains in our tests, it missed measured formation enthalpies by 0.07 eV per atom and volumes by 3% on average. Its competing phases and elements may have used any of our builds. Put on one zero, their energies agreed within 0.13 meV per atom in nine of ten, but about one magnetic run in fifty ended in another state."}, "notes": ["DFT took every step of the relaxation. No distortion of lower symmetry was looked for, except any that an order of spins or orbitals brings, so the crystal may be unstable against one.", "The values with spin–orbit coupling rest on a further run, with no atom moved. All the others leave it out.", "The hull is built from a list of measured and predicted phases of these elements, in the same method. Most of those were relaxed by a learned potential and then loosely by DFT, which in a few left the potential's cell as it was.", "In our tests the cohesive energies of 22 transition metals missed by 0.4 eV per atom on average, and a compound carries its elements' errors in proportion.", "A label such as Cl1 counts that element's sites, in the structure's order.", "The formation energy is relative to fcc Au, solid I₂ and Cl₂ molecules.", "Our list of phases has no other structure of this formula, so none was compared."], "caution": "Some of these results are doubtful; see the notes after them.", "structure": {"cell": {"a": 5.56, "b": 6.288, "c": 7.583, "alpha": 90.09, "beta": 110.85, "gamma": 114.86}, "sites": [["Au", "1a", 0, 0, 0], ["I", "1h", 0.5, 0.5, 0.5], ["Cl", "2i", 0.0687, 0.3394, 0.1714], ["Cl", "2i", 0.1565, 0.3068, 0.6551], ["Cl", "2i", 0.4114, 1.0002, 0.2177]], "relaxed_in": "r²SCAN+rVV10", "before_relaxation": {"source": "a calculated one from the Alexandria database", "space_group": "P-1", "cell": {"a": 5.71, "b": 7.203, "c": 7.967, "alpha": 99.11, "beta": 109.4, "gamma": 110.6}, "sites": [["Au", "1a", 0, 0, 0], ["I", "1h", 0.5, 0.5, 0.5], ["Cl", "2i", 0.0652, 0.3217, 0.1749], ["Cl", "2i", 0.2055, 0.3389, 0.6537], ["Cl", "2i", 0.3727, 0.9957, 0.2295]]}}, "values": {"formation_energy_eV_per_atom": -0.362, "energy_above_hull_meV_per_atom": 44, "cohesive_energy_eV_per_atom": 2.0, "band_gap_eV": 0.82, "gap_is_direct": false, "least_direct_gap_eV": 1.07, "density_g_per_cm3": 4.03, "volume_Å3_per_atom": 27.65, "magnetic_order": "none", "formation_energy_with_spin_orbit_eV_per_atom": -0.371, "band_gap_with_spin_orbit_eV": 0.87, "least_direct_gap_with_spin_orbit_eV": 1.11, "dimensions_of_bonding": 1, "is_polar": false, "nearest_neighbours_Å": {"Au–Cl": 2.29, "I–Cl": 2.48}, "neighbours": {"Au": "4 Cl (2 at 2.29 and 2 at 2.31 Å) [AuCl₄ square, angles 87 to 93°]", "I": "4 Cl (2 at 2.48 and 2 at 2.58 Å) [ICl₄ square]", "Cl1": "1 Au at 2.31 Å and 1 I at 2.58 Å (Au–Cl–I 115°)", "Cl2": "1 I at 2.48 Å", "Cl3": "1 Au at 2.29 Å"}, "lowest_mixture_of_other_formulas": [{"formula": "AuCl3", "space_group": "P2_1/c", "share_of_atoms": 0.5, "formation_energy_eV_per_atom": -0.456}, {"formula": "ICl3", "space_group": "P-1", "share_of_atoms": 0.5, "formation_energy_eV_per_atom": -0.355, "structure_is_from": "the Materials Project"}], "energy_above_that_mixture_meV_per_atom": 44}, "notes_on_the_results": {"notes": ["Through its 4 Cl, Au shares corners with 2 I. Through its 4 Cl, I shares corners with 2 Au.", "The strongest bonds, judged by their lengths, form chains, and the shortest contact between those is Cl–Cl at 3.36 Å.", "Started from a learned potential's guess instead, DFT relaxes the crystal into another form, which isn't clearly lower.", "No moments survive from a start with parallel spins.", "The band gap is indirect, from the zone-boundary point k = (−0.5, 0.5, 0.5) to the zone-boundary point k = (0.5, 0, 0). The least direct gap lies at a point near k = (−0.36, 0.36, 0.59). Here k is in the reciprocal axes of the conventional cell.", "In our tests on compounds of Rh, Ir, Pd, Pt or Au with oxygen or a halogen, so narrow a gap in r²SCAN+rVV10 was typically 45 to 65% narrower than HSE06's, which may itself be too wide."]}, "run_times": {"relaxation_and_ground_state": ["The learned potential PET-MAD, first guess at the structure, which DFT may not use (8 atoms): 15 s on 4 vCPUs (AMD EPYC).", "r²SCAN+rVV10 single point, 3 runs (8 atoms): from 7 s (60 k-points) to 16 s (36 k-points, spin-polarised) on 4 vCPUs (Intel Xeon), summing to 39 s.", "r²SCAN+rVV10 single point, 3 runs (8 atoms, 256 k-points): 12 to 18 s each on 16 vCPUs, summing to 43 s.", "r²SCAN+rVV10 relaxation, 6 runs (8 atoms): from 10 s (36 k-points, 8 steps) to 25 s (96 k-points, 15 steps) on 16 vCPUs (Intel Xeon), summing to 1.8 min.", "r²SCAN+rVV10 single point with band energies, 3 runs (8 atoms, 120 k-points): from 8 s (bands at 30 k-points) to 18 s (bands at 336 k-points) on 16 vCPUs (Intel Xeon), summing to 42 s.", "r²SCAN+rVV10+SOC single point with band energies (8 atoms, 60 k-points, bands at 15 k-points): 10 s on 16 vCPUs (Intel Xeon).", "Together these used 57 vCPU-minutes."]}}